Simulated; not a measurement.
{"formula": "LuPO4", "space_group": "I4_1/amd", "property": "relaxed structure and ground state", "method": {"name": "optB86b-vdW", "program": "VASP 6.6.1", "in_general": "The crystal is relaxed with density functional theory in VASP, a plane-wave PAW code, using optB86b-vdW, a nonlocal van der Waals functional, with spin. DFT starts from a learned potential's guess (PET-MAD or PET-OMat) where that lies near the starting structure, and from the starting structure too where the guess goes far. A few collinear magnetic orders are tried wherever a moment survives, and the relaxation keeps the starting symmetry unless such an order lowers it. All this is at 0 K, for perfectly ordered crystals, without zero-point energy, spin–orbit coupling or a Hubbard U. VASP gives the energies, forces and stresses, and our own optimiser moves the atoms and the cell, with the stress corrected for the finite cutoff."}, "structure": {"origin_choice": 2, "cell": {"a": 6.815, "c": 5.982}, "sites": [["Lu", "4a", 0, 0.75, 0.125], ["P", "4b", 0, 0.25, 0.375], ["O", "16h", 0, 0.0728, 0.2121]], "relaxed_in": "optB86b-vdW", "starting_structure": "a measured one from the Crystallography Open Database", "before_relaxation": {"space_group": "I4_1/amd", "origin_choice": 2, "cell": {"a": 6.79, "c": 5.956}, "sites": [["Lu", "4a", 0, 0.75, 0.125], ["P", "4b", 0, 0.25, 0.375], ["O", "16h", 0, 0.0723, 0.2163]]}}, "values": {"volume_Å3_per_atom": 11.58, "density_g_per_cm3": 6.45, "formation_energy_eV_per_atom": -3.136, "band_gap_eV": 5.99, "least_direct_gap_eV": 5.99, "magnetic_order": "none"}, "measured": ["Measured at 298 K: a = 6.790 Å and c = 5.956 Å (Patwe et al., American Mineralogist, 2009; COD 9013507). The relaxed volume is 1.2% larger. In the measured cell, the relaxed fractional coordinates put every atom within 0.03 Å of its measured place."], "notes_on_the_results": {"notes": ["Relaxed LuPO₄: space group I4_1/amd, 12 atoms in the primitive cell, 11.58 Å³ per atom, 6.45 g/cm³", "Neighbours: Lu has 8 O (4 at 2.26 and 4 at 2.35 Å) [distorted LuO₈ triangular dodecahedron]. P has 4 O at 1.55 Å. O has 1 P at 1.55 Å and 2 Lu at 2.26 and 2.35 Å. The shortest Lu–Lu distance is 3.72 Å.", "Formation energy: −3.136 eV per atom, from hcp Lu (space group P6_3/mmc), black P (space group Cmce; measured enthalpies usually start from red P or else from white P, which lies higher) and O₂ molecules.", "Magnetism: no moments survive from a start with parallel spins.", "Band gap (optB86b-vdW): 5.99 eV, direct, at Γ."]}, "run_times": {"this_calculation": ["VASP, optB86b-vdW single point, 2 runs (12 atoms): 60 s (144 k-points) and 6.5 min (32 k-points, spin-polarised, light settings) on 16 vCPUs (AMD EPYC).", "The learned potential PET-OMat, finite-difference Hessian to precondition DFT's relaxation (12 atoms): 12 s on 4 vCPUs (Intel Xeon).", "VASP, optB86b-vdW relaxation (12 atoms, 32 k-points, 3 steps): 1.9 min on 16 vCPUs (AMD EPYC).", "VASP, optB86b-vdW single point with band energies (12 atoms, 4×4×4 k-mesh, bands at 53 k-points): 69 s on 16 vCPUs (AMD EPYC).", "Together these used 2.8 vCPU-hours."]}}